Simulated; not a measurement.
{"formula": "CaHg2CdF8", "space_group": "I-4m2", "property": "refractive index and optical absorption", "method": {"name": "r²SCAN by independent particles, moved to HSE06's gap, without excitons, local fields, phonons or spin–orbit coupling", "program": "dft", "known_error": "In our tests on 54 crystals with direct gaps over 1.2 eV, it missed the refractive index measured below the gap by 3% on average, while Abbe numbers were about a quarter too high, and absorption near the edge was often only half the measured."}, "notes": ["If p, d or f levels of Hg form a band edge, spin–orbit coupling mixes them, which can brighten a weak or forbidden transition, though not one that parity forbids.", "The onsets rest on HSE06's gap, which is too narrow in such halides, and leave out excitons, which lower a real edge and so take back part of that error. In our tests on five, that gap lay from 1.5 eV under the measured edge of absorption to 0.3 above it.", "The remaining notes are on the crystal's structure and ground state.", "The gap of a halide in r²SCAN is typically 25 to 35% too narrow, by our tests.", "With spin–orbit coupling a gap in r²SCAN is usually too narrow, so it needn't be nearer the real one than the gap without."], "caution": "Some of these results are doubtful; see the notes after them.", "structure": {"cell": {"a": 5.488, "c": 10.953}, "sites": [["Ca", "2a", 0, 0, 0], ["Hg", "2b", 0, 0, 0.5], ["Hg", "2c", 0, 0.5, 0.25], ["Cd", "2d", 0, 0.5, 0.75], ["F", "16j", 0.2424, 0.2507, 0.8747]], "relaxed_in": "r²SCAN", "starting_structure": "a calculated one from the Alexandria database"}, "values": {"refractive_index_at_long_wavelengths": 1.65, "electronic_permittivity": 2.71, "refractive_index_at_589_nm": 1.67, "refractive_index_at_589_nm_by_polarisation": {"across c": 1.67, "along c": 1.66}, "birefringence_at_long_wavelengths": 0.003, "birefringence_at_589_nm": 0.003, "abbe_number": 46, "onset_of_direct_absorption_at_1_per_μm_eV": 5.0, "onset_above_band_gap_eV": 0.93, "onset_of_direct_absorption_at_10_per_μm_eV": 5.61, "direct_absorption_at_589_nm_per_μm": 0, "efficiency_of_an_ideal_solar_cell_0.5_μm_thick_by_direct_absorption_percent": 0.0}, "ground_state": {"method": "r²SCAN", "program": "dft", "energy_above_hull_meV_per_atom": 2, "magnetic_order": "none"}, "notes_on_the_results": {"notes": ["Every transition is moved up by 1.38 eV, which makes the least direct gap 4.07 eV, as in HSE06. That is also its band gap.", "The transition across r²SCAN's least direct gap, at Γ, is forbidden or nearly so: its Kane energy 2|p|²/m is under 0.01 eV. The first transition at that point whose mean Kane energy is 1 eV or more lies 1.28 eV higher.", "Direct absorption that is under 1 per μm, but can still matter in a thick piece, begins at the least direct gap of 4.07 eV.", "The polarisations' onsets lie close together: their spread, from where one reaches 1 per μm to where all do, is 0.02 eV.", "Up to 11 eV, the mean ε₂, smoothed by 0.1 eV, has peaks of 1.6 at 7.0 eV, 1.9 at 8.8 eV and 1.6 at 10.7 eV.", "Spin–orbit coupling, which is left out, narrows the least direct gap by 0.15 eV, and may move the onsets by as much."]}, "run_times": {"this_property": ["HSE06 single point with band energies (12 atoms, 75 k-points, bands at 5 k-points): 62 s on 16 vCPUs (Intel Xeon).", "r²SCAN single point with independent-particle optics (12 atoms, 5×5×5 k-mesh, 105 bands, k·p interpolation between the k-points): 85 s on 4 vCPUs (Intel Xeon).", "r²SCAN single point with independent-particle optics (12 atoms, 5×5×5 k-mesh, 1 k-point for the optics, 25 empty bands): 24 s on 4 vCPUs (Intel Xeon).", "Together these used 24 vCPU-minutes."]}}